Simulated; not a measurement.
{"material": "amorphous Sc₀.₉Ca₀.₁O₁.₄₅ on GaN", "family": "amorphous insulators on GaN and silicon carbide", "design": {"channel": "GaN", "host": "Sc", "guest": "Ca", "share": 0.1, "nitrogen": 0}, "what": "one periodic stack of amorphous Sc₀.₉Ca₀.₁O₁.₄₅ and GaN(0001), with two interfaces", "formula": "Ca5Ga120Sc42H18N120O77", "method": "Quenched from the melt with the learned potential PET-MAD, and partly relaxed in r²SCAN with the channel's inner planes held. The barriers use this stack's line-up, HSE06 edges for the channel, and dielectric-dependent PBE0 edges for the vibrating glass. The channel is two mirrored halves, whose backs are capped with hydrogen and face each other across a gap.", "check_against_measurements": {"summary": "Barriers for holes were compared with 18 photoemission values from three groups, mostly of simple oxides on GaN. A change of insulator within one group's values was 0.63 eV off, against 1.03 eV for predicting no change, but among the metal oxides alone it was hardly better than predicting no change. Barriers for electrons failed the same check (1.6 eV off, no better than no change), and oxynitrides, the interface's own dipole and the other properties are unchecked.", "properties": {"barrier for holes": {"bar": "missed, with an error in a change of 0.63 eV, where 0.5 was allowed and predicting no change gives 1.03", "least_change_taken_as_resolved": "0.65 eV"}}, "failed": {"barrier for electrons": "an error in a change of 1.63 eV, against a bar of 0.50 and 1.60 for predicting no change"}}, "known_limit": "Against 12 measured cases on GaN and SiC, ten of this method's conduction edges were within about 0.8 eV, as often high as low. MgO's was about 3 eV too low, and that of an oxide of Al and Ti 1.5 eV too high. So a change in the barrier for electrons between insulators was no better than predicting none.", "caveats": ["By our own rule, a cell is partly crystallised if its cations' strongest Bragg peak is over half a perfect crystal's. Glassy ones have 0.15 to 0.4 of it, and some lie between.", "The hybrid's gaps of these glasses can miss those of real films by about 2 eV either way. Silica's is 9.9 eV against a measured 8.9 (Afanas'ev and Stesmans, 2000), and MgO's barriers on GaN are 2.3 eV for holes and 0.1 for electrons, against a measured 1.2 and 2.8 (Supardan and colleagues, 2019)."], "quench_ps": 13.8, "partly_crystallised": false, "strongest_bragg_peak_of_the_cations": 0.284, "barriers_ev": {"electrons": 1.66, "holes": 1.257}, "r2scan_gap_at_one_k_point_ev": 2.28, "largest_force_left_ev_angstrom": 0.043, "structure_from_learned_potential": {"lattice_angstrom": [[9.567, 5.524, 0.0], [-9.567, 5.524, 0.0], [0.0, 0.0, 46.71]], "sites_fractional": [["Ga", 0.0028, 0.5038, 0.6011], ["Ga", 0.1709, 0.8349, 0.5998], ["Ga", 0.0052, 0.0063, 0.6017], ["Ga", 0.1718, 0.3419, 0.6035], ["Ga", 0.3347, 0.6666, 0.6015], ["Ga", 0.3364, 0.1744, 0.5933], ["Ga", 0.5013, 0.5074, 0.6016], ["Ga", 0.6731, 0.8449, 0.6035], ["Ga", 0.5066, 0.005, 0.5936], ["Ga", 0.6701, 0.3396, 0.6009], ["Ga", 0.8423, 0.6758, 0.6012], ["Ga", 0.8417, 0.1712, 0.6015], ["N", 0.17, 0.6692, 0.5864], ["N", 0.3388, 0.0066, 0.5868], ["N", 0.17, 0.1746, 0.5868], ["N", 0.3348, 0.5027, 0.5864], ["N", 0.5019, 0.8355, 0.5874], ["N", 0.5042, 0.3405, 0.5867], ["N", 0.6714, 0.675, 0.5884], ["N", 0.8393, 0.0051, 0.5872], ["N", 0.6732, 0.1715, 0.5866], ["N", 0.8366, 0.506, 0.5869], ["N", 0.0088, 0.8425, 0.5863], ["N", 0.0054, 0.3379, 0.5873], ["Ga", 0.1668, 0.6659, 0.5451], ["Ga", 0.3323, 0.9992, 0.5435], ["Ga", 0.1643, 0.1677, 0.5446], ["Ga", 0.3329, 0.4996, 0.5454], ["Ga", 0.5003, 0.8308, 0.5448], ["Ga", 0.5027, 0.3368, 0.5444], ["Ga", 0.6677, 0.6682, 0.5462], ["Ga", 0.8337, 0.0002, 0.5456], ["Ga", 0.6699, 0.1692, 0.5444], ["Ga", 0.8348, 0.5018, 0.5454], ["Ga", 0.0003, 0.8343, 0.5451], ["Ga", 0.0014, 0.3343, 0.5457], ["N", 0.0, 0.5, 0.5314], ["N", 0.1667, 0.8333, 0.5314], ["N", 0.0, 0.0, 0.5314], ["N", 0.1667, 0.3333, 0.5314], ["N", 0.3333, 0.6667, 0.5314], ["N", 0.3333, 0.1667, 0.5314], ["N", 0.5, 0.5, 0.5314], ["N", 0.6667, 0.8333, 0.5314], ["N", 0.5, 0.0, 0.5314], ["N", 0.6667, 0.3333, 0.5314], ["N", 0.8333, 0.6667, 0.5314], ["N", 0.8333, 0.1667, 0.5314], ["Ga", 0.0, 0.5, 0.4895], ["Ga", 0.1667, 0.8333, 0.4895], ["Ga", 0.0, 0.0, 0.4895], ["Ga", 0.1667, 0.3333, 0.4895], ["Ga", 0.3333, 0.6667, 0.4895], ["Ga", 0.3333, 0.1667, 0.4895], ["Ga", 0.5, 0.5, 0.4895], ["Ga", 0.6667, 0.8333, 0.4895], ["Ga", 0.5, 0.0, 0.4895], ["Ga", 0.6667, 0.3333, 0.4895], ["Ga", 0.8333, 0.6667, 0.4895], ["Ga", 0.8333, 0.1667, 0.4895], ["N", 0.1667, 0.6667, 0.4758], ["N", 0.3333, 1.0, 0.4758], ["N", 0.1667, 0.1667, 0.4758], ["N", 0.3333, 0.5, 0.4758], ["N", 0.5, 0.8333, 0.4758], ["N", 0.5, 0.3333, 0.4758], ["N", 0.6667, 0.6667, 0.4758], ["N", 0.8333, 1.0, 0.4758], ["N", 0.6667, 0.1667, 0.4758], ["N", 0.8333, 0.5, 0.4758], ["N", 0.0, 0.8333, 0.4758], ["N", 1.0, 0.3333, 0.4758], ["Ga", 0.1667, 0.6667, 0.4339], ["Ga", 0.3333, 1.0, 0.4339], ["Ga", 0.1667, 0.1667, 0.4339], ["Ga", 0.3333, 0.5, 0.4339], ["Ga", 0.5, 0.8333, 0.4339], ["Ga", 0.5, 0.3333, 0.4339], ["Ga", 0.6667, 0.6667, 0.4339], ["Ga", 0.8333, 1.0, 0.4339], ["Ga", 0.6667, 0.1667, 0.4339], ["Ga", 0.8333, 0.5, 0.4339], ["Ga", 0.0, 0.8333, 0.4339], ["Ga", 1.0, 0.3333, 0.4339], ["N", 0.0, 0.5, 0.4202], ["N", 0.1667, 0.8333, 0.4202], ["N", 0.0, 0.0, 0.4202], ["N", 0.1667, 0.3333, 0.4202], ["N", 0.3333, 0.6667, 0.4202], ["N", 0.3333, 0.1667, 0.4202], ["N", 0.5, 0.5, 0.4202], ["N", 0.6667, 0.8333, 0.4202], ["N", 0.5, 0.0, 0.4202], ["N", 0.6667, 0.3333, 0.4202], ["N", 0.8333, 0.6667, 0.4202], ["N", 0.8333, 0.1667, 0.4202], ["Ga", 0.0, 0.5, 0.3783], ["Ga", 0.1667, 0.8333, 0.3783], ["Ga", 0.0, 0.0, 0.3783], ["Ga", 0.1667, 0.3333, 0.3783], ["Ga", 0.3333, 0.6667, 0.3783], ["Ga", 0.3333, 0.1667, 0.3783], ["Ga", 0.5, 0.5, 0.3783], ["Ga", 0.6667, 0.8333, 0.3783], ["Ga", 0.5, 0.0, 0.3783], ["Ga", 0.6667, 0.3333, 0.3783], ["Ga", 0.8333, 0.6667, 0.3783], ["Ga", 0.8333, 0.1667, 0.3783], ["N", 0.1667, 0.6667, 0.3646], ["N", 0.3333, 1.0, 0.3646], ["N", 0.1667, 0.1667, 0.3646], ["N", 0.3333, 0.5, 0.3646], ["N", 0.5, 0.8333, 0.3646], ["N", 0.5, 0.3333, 0.3646], ["N", 0.6667, 0.6667, 0.3646], ["N", 0.8333, 1.0, 0.3646], ["N", 0.6667, 0.1667, 0.3646], ["N", 0.8333, 0.5, 0.3646], ["N", 0.0, 0.8333, 0.3646], ["N", 1.0, 0.3333, 0.3646], ["H", 0.3333, 1.0, 0.3427], ["H", 0.1667, 0.1667, 0.3427], ["H", 0.3333, 0.5, 0.3427], ["H", 0.5, 0.8333, 0.3427], ["H", 0.6667, 0.6667, 0.3427], ["H", 0.6667, 0.1667, 0.3427], ["H", 0.8333, 0.5, 0.3427], ["H", 0.0, 0.8333, 0.3427], ["H", 1.0, 0.3333, 0.3427], ["Ga", 0.997, 0.4903, 0.9979], ["Ga", 0.1637, 0.8235, 0.0009], ["Ga", 0.9991, 0.9932, 0.0016], ["Ga", 0.166, 0.3269, 0.9988], ["Ga", 0.3329, 0.6581, 0.001], ["Ga", 0.3334, 0.1606, 0.0007], ["Ga", 0.5003, 0.495, 0.9988], ["Ga", 0.6635, 0.8253, 0.9999], ["Ga", 0.4997, 0.9936, 0.0015], ["Ga", 0.6672, 0.3261, 0.9996], ["Ga", 0.8319, 0.659, 0.9992], ["Ga", 0.8345, 0.1586, 0.0002], ["N", 0.1636, 0.6569, 0.0132], ["N", 0.3307, 0.9929, 0.0141], ["N", 0.1667, 0.1612, 0.0138], ["N", 0.3321, 0.4916, 0.0136], ["N", 0.4991, 0.8271, 0.0143], ["N", 0.5009, 0.3285, 0.0129], ["N", 0.6653, 0.6594, 0.0136], ["N", 0.8311, 0.9914, 0.0139], ["N", 0.6676, 0.1599, 0.0139], ["N", 0.8323, 0.4932, 0.0132], ["N", 0.9992, 0.8265, 0.014], ["N", 0.0011, 0.3278, 0.0133], ["Ga", 0.1658, 0.6648, 0.0553], ["Ga", 0.3328, 0.9991, 0.0558], ["Ga", 0.1669, 0.1665, 0.0556], ["Ga", 0.3333, 0.4985, 0.0553], ["Ga", 0.5003, 0.8326, 0.0558], ["Ga", 0.5006, 0.3334, 0.0551], ["Ga", 0.6665, 0.6655, 0.0552], ["Ga", 0.8327, 0.9989, 0.0556], ["Ga", 0.6673, 0.1663, 0.0555], ["Ga", 0.8336, 0.4992, 0.055], ["Ga", 0.9997, 0.8321, 0.0557], ["Ga", 0.0006, 0.3332, 0.0551], ["N", 0.0, 0.5, 0.0693], ["N", 0.1667, 0.8333, 0.0693], ["N", 0.0, 0.0, 0.0693], ["N", 0.1667, 0.3333, 0.0693], ["N", 0.3333, 0.6667, 0.0693], ["N", 0.3333, 0.1667, 0.0693], ["N", 0.5, 0.5, 0.0693], ["N", 0.6667, 0.8333, 0.0693], ["N", 0.5, 0.0, 0.0693], ["N", 0.6667, 0.3333, 0.0693], ["N", 0.8333, 0.6667, 0.0693], ["N", 0.8333, 0.1667, 0.0693], ["Ga", 0.0, 0.5, 0.1112], ["Ga", 0.1667, 0.8333, 0.1112], ["Ga", 0.0, 0.0, 0.1112], ["Ga", 0.1667, 0.3333, 0.1112], ["Ga", 0.3333, 0.6667, 0.1112], ["Ga", 0.3333, 0.1667, 0.1112], ["Ga", 0.5, 0.5, 0.1112], ["Ga", 0.6667, 0.8333, 0.1112], ["Ga", 0.5, 0.0, 0.1112], ["Ga", 0.6667, 0.3333, 0.1112], ["Ga", 0.8333, 0.6667, 0.1112], ["Ga", 0.8333, 0.1667, 0.1112], ["N", 0.1667, 0.6667, 0.1249], ["N", 0.3333, 1.0, 0.1249], ["N", 0.1667, 0.1667, 0.1249], ["N", 0.3333, 0.5, 0.1249], ["N", 0.5, 0.8333, 0.1249], ["N", 0.5, 0.3333, 0.1249], ["N", 0.6667, 0.6667, 0.1249], ["N", 0.8333, 1.0, 0.1249], ["N", 0.6667, 0.1667, 0.1249], ["N", 0.8333, 0.5, 0.1249], ["N", 0.0, 0.8333, 0.1249], ["N", 1.0, 0.3333, 0.1249], ["Ga", 0.1667, 0.6667, 0.1668], ["Ga", 0.3333, 1.0, 0.1668], ["Ga", 0.1667, 0.1667, 0.1668], ["Ga", 0.3333, 0.5, 0.1668], ["Ga", 0.5, 0.8333, 0.1668], ["Ga", 0.5, 0.3333, 0.1668], ["Ga", 0.6667, 0.6667, 0.1668], ["Ga", 0.8333, 1.0, 0.1668], ["Ga", 0.6667, 0.1667, 0.1668], ["Ga", 0.8333, 0.5, 0.1668], ["Ga", 0.0, 0.8333, 0.1668], ["Ga", 1.0, 0.3333, 0.1668], ["N", 0.0, 0.5, 0.1805], ["N", 0.1667, 0.8333, 0.1805], ["N", 0.0, 0.0, 0.1805], ["N", 0.1667, 0.3333, 0.1805], ["N", 0.3333, 0.6667, 0.1805], ["N", 0.3333, 0.1667, 0.1805], ["N", 0.5, 0.5, 0.1805], ["N", 0.6667, 0.8333, 0.1805], ["N", 0.5, 0.0, 0.1805], ["N", 0.6667, 0.3333, 0.1805], ["N", 0.8333, 0.6667, 0.1805], ["N", 0.8333, 0.1667, 0.1805], ["Ga", 0.0, 0.5, 0.2224], ["Ga", 0.1667, 0.8333, 0.2224], ["Ga", 0.0, 0.0, 0.2224], ["Ga", 0.1667, 0.3333, 0.2224], ["Ga", 0.3333, 0.6667, 0.2224], ["Ga", 0.3333, 0.1667, 0.2224], ["Ga", 0.5, 0.5, 0.2224], ["Ga", 0.6667, 0.8333, 0.2224], ["Ga", 0.5, 0.0, 0.2224], ["Ga", 0.6667, 0.3333, 0.2224], ["Ga", 0.8333, 0.6667, 0.2224], ["Ga", 0.8333, 0.1667, 0.2224], ["N", 0.1667, 0.6667, 0.2361], ["N", 0.3333, 1.0, 0.2361], ["N", 0.1667, 0.1667, 0.2361], ["N", 0.3333, 0.5, 0.2361], ["N", 0.5, 0.8333, 0.2361], ["N", 0.5, 0.3333, 0.2361], ["N", 0.6667, 0.6667, 0.2361], ["N", 0.8333, 1.0, 0.2361], ["N", 0.6667, 0.1667, 0.2361], ["N", 0.8333, 0.5, 0.2361], ["N", 0.0, 0.8333, 0.2361], ["N", 1.0, 0.3333, 0.2361], ["H", 0.3333, 1.0, 0.2579], ["H", 0.1667, 0.1667, 0.2579], ["H", 0.3333, 0.5, 0.2579], ["H", 0.5, 0.8333, 0.2579], ["H", 0.6667, 0.6667, 0.2579], ["H", 0.6667, 0.1667, 0.2579], ["H", 0.8333, 0.5, 0.2579], ["H", 0.0, 0.8333, 0.2579], ["H", 1.0, 0.3333, 0.2579], ["O", 0.6225, 0.6358, 0.7522], ["O", 0.9988, 0.9864, 0.9613], ["O", 0.3474, 0.4054, 0.7626], ["O", 0.5207, 0.2982, 0.7326], ["Sc", 0.2919, 0.1074, 0.8836], ["O", 0.1957, 0.2335, 0.8094], ["Sc", 0.1265, 0.1872, 0.6723], ["Sc", 0.4527, 0.4397, 0.7246], ["O", 0.1152, 0.5877, 0.8156], ["O", 0.9448, 0.2526, 0.9069], ["O", 0.4538, 0.1095, 0.8596], ["O", 0.3224, 0.6504, 0.6402], ["O", 0.0024, 0.3512, 0.7835], ["O", 0.3641, 0.6714, 0.7685], ["Sc", 0.6446, 0.2753, 0.8772], ["O", 0.0464, 0.3343, 0.8425], ["Sc", 0.0454, 0.8576, 0.6596], ["Sc", 0.6381, 0.7794, 0.7235], ["O", 0.8724, 0.7131, 0.6394], ["O", 0.0406, 0.0284, 0.6401], ["O", 0.335, 0.1538, 0.9602], ["O", 0.9139, 0.704, 0.8532], ["O", 0.3199, 0.9777, 0.9118], ["Sc", 0.5112, 0.9779, 0.7591], ["Sc", 0.5005, 0.1475, 0.9381], ["O", 0.9667, 0.1391, 0.7], ["O", 0.6751, 0.6823, 0.9097], ["Sc", 0.7845, 0.0627, 0.8844], ["Ca", 0.3234, 0.0936, 0.714], ["Sc", 0.9446, 0.6179, 0.7205], ["O", 0.0981, 0.6563, 0.7505], ["O", 0.3076, 0.3256, 0.6943], ["O", 0.0069, 0.9294, 0.793], ["Sc", 0.496, 0.5743, 0.787], ["O", 0.1894, 0.3426, 0.6427], ["O", 0.6551, 0.8037, 0.9605], ["Sc", 0.7834, 0.0392, 0.6718], ["O", 0.8635, 0.9754, 0.8522], ["O", 0.8195, 0.4569, 0.6938], ["Sc", 0.4034, 0.0102, 0.8211], ["Sc", 0.8661, 0.2577, 0.8185], ["O", 0.8531, 0.1572, 0.9608], ["O", 0.1284, 0.0007, 0.8568], ["O", 0.7837, 0.3837, 0.8092], ["O", 0.4782, 0.9833, 0.9619], ["O", 0.325, 0.8178, 0.8504], ["O", 0.6608, 0.2917, 0.9602], ["O", 0.0696, 0.7294, 0.6889], ["Sc", 0.9655, 0.392, 0.8778], ["O", 0.5716, 0.4452, 0.7977], ["O", 0.3914, 0.4856, 0.9041], ["O", 0.2473, 0.6015, 0.6953], ["O", 0.68, 0.8792, 0.6418], ["Sc", 0.9649, 0.965, 0.7189], ["O", 0.3455, 0.6641, 0.9615], ["Ca", 0.9666, 0.6234, 0.9286], ["O", 0.0031, 0.8329, 0.9136], ["Sc", 0.8249, 0.7797, 0.7746], ["Sc", 0.0273, 0.0557, 0.8229], ["O", 0.6366, 0.4444, 0.8601], ["O", 0.666, 0.323, 0.6387], ["Sc", 0.1339, 0.8729, 0.7663], ["Sc", 0.6996, 0.2958, 0.7187], ["O", 0.1877, 0.0747, 0.7509], ["O", 0.8398, 0.6678, 0.9603], ["O", 0.5158, 0.9249, 0.8026], ["Sc", 0.3117, 0.2223, 0.7782], ["O", 0.1804, 0.1445, 0.9137], ["Sc", 0.4961, 0.6582, 0.9358], ["O", 0.8091, 0.9291, 0.749], ["O", 0.5185, 0.6044, 0.6978], ["O", 0.4799, 0.4881, 0.959], ["O", 0.8177, 0.4127, 0.9025], ["O", 0.1672, 0.3029, 0.9592], ["O", 0.8144, 0.4435, 0.75], ["O", 0.6822, 0.731, 0.8098], ["O", 0.0024, 0.5003, 0.6406], ["O", 0.2269, 0.8607, 0.8037], ["O", 0.9513, 0.7897, 0.7393], ["Sc", 0.9655, 0.524, 0.7818], ["O", 0.9717, 0.4671, 0.9588], ["Sc", 0.4598, 0.938, 0.883], ["Sc", 0.8264, 0.2998, 0.9386], ["O", 0.4486, 0.1495, 0.7897], ["Sc", 0.9372, 0.8692, 0.8766], ["Ca", 0.6821, 0.6857, 0.6606], ["O", 0.4797, 0.2807, 0.9071], ["Sc", 0.3299, 0.3224, 0.9368], ["O", 0.6759, 0.1662, 0.7549], ["Ca", 0.881, 0.1584, 0.7541], ["Sc", 0.5741, 0.4923, 0.8953], ["Sc", 0.8187, 0.8125, 0.9391], ["Sc", 0.6884, 0.9081, 0.8244], ["O", 0.7831, 0.23, 0.8584], ["O", 0.4924, 0.5168, 0.6399], ["O", 0.1631, 0.8128, 0.9602], ["Sc", 0.1647, 0.656, 0.6618], ["O", 0.72, 0.1701, 0.69], ["O", 0.3201, 0.9177, 0.7424], ["Sc", 0.1041, 0.719, 0.8448], ["O", 0.8526, 0.1832, 0.6406], ["Sc", 0.3338, 0.8166, 0.9425], ["Sc", 0.1728, 0.4066, 0.8089], ["Sc", 0.321, 0.7249, 0.8055], ["Ca", 0.3182, 0.6083, 0.8723], ["Sc", 0.8209, 0.3403, 0.6597], ["O", 0.1027, 0.5951, 0.8787], ["O", 0.1915, 0.8369, 0.6387], ["Sc", 0.2936, 0.7136, 0.7314], ["O", 0.8896, 0.6505, 0.793], ["O", 0.125, 0.0129, 0.6905], ["Sc", 0.3482, 0.5102, 0.6671], ["O", 0.3614, 0.5735, 0.8225], ["O", 0.4197, 0.7713, 0.9085], ["O", 0.8653, 0.977, 0.9098], ["O", 0.5167, 0.861, 0.7273], ["O", 0.611, 0.9282, 0.862], ["Sc", 0.0002, 0.1482, 0.9359], ["Sc", 0.6372, 0.3271, 0.7778], ["Sc", 0.1538, 0.9728, 0.9397], ["O", 0.7942, 0.8624, 0.6933], ["O", 0.6251, 0.115, 0.9067], ["O", 0.8381, 0.077, 0.8037], ["Sc", 0.7468, 0.5625, 0.8249]]}, "structure_after_r2scan": {"lattice_angstrom": [[9.567, 5.524, 0.0], [-9.567, 5.524, 0.0], [0.0, 0.0, 46.71]], "sites_fractional": [["Ga", 0.0018, 0.5036, 0.6015], ["Ga", 0.1697, 0.8349, 0.6001], ["Ga", 0.0051, 0.0068, 0.6016], ["Ga", 0.1715, 0.3421, 0.6033], ["Ga", 0.3334, 0.6671, 0.6018], ["Ga", 0.3364, 0.1747, 0.5937], ["Ga", 0.5006, 0.5085, 0.602], ["Ga", 0.6725, 0.8461, 0.6034], ["Ga", 0.5065, 0.0052, 0.5942], ["Ga", 0.669, 0.3389, 0.6012], ["Ga", 0.8407, 0.6759, 0.6018], ["Ga", 0.8412, 0.1719, 0.602], ["N", 0.1688, 0.6694, 0.5867], ["N", 0.3382, 0.0063, 0.5869], ["N", 0.1702, 0.1749, 0.5868], ["N", 0.3345, 0.5038, 0.5866], ["N", 0.5008, 0.8354, 0.5874], ["N", 0.5037, 0.3414, 0.587], ["N", 0.671, 0.6759, 0.5884], ["N", 0.8392, 0.0065, 0.5872], ["N", 0.673, 0.1716, 0.5867], ["N", 0.8357, 0.506, 0.5873], ["N", 0.0075, 0.842, 0.5866], ["N", 0.0049, 0.3385, 0.5875], ["Ga", 0.1666, 0.6658, 0.5454], ["Ga", 0.3324, 0.9991, 0.5438], ["Ga", 0.1645, 0.1679, 0.5448], ["Ga", 0.3329, 0.4998, 0.5456], ["Ga", 0.5001, 0.8309, 0.545], ["Ga", 0.5027, 0.337, 0.5447], ["Ga", 0.6678, 0.6684, 0.5464], ["Ga", 0.8338, 0.0006, 0.5458], ["Ga", 0.6699, 0.1691, 0.5447], ["Ga", 0.8347, 0.502, 0.5458], ["Ga", 0.0, 0.8341, 0.5454], ["Ga", 0.0012, 0.3344, 0.5459], ["N", 0.0, 0.5, 0.5314], ["N", 0.1667, 0.8333, 0.5314], ["N", 0.0, 0.0, 0.5314], ["N", 0.1667, 0.3333, 0.5314], ["N", 0.3333, 0.6667, 0.5314], ["N", 0.3333, 0.1667, 0.5314], ["N", 0.5, 0.5, 0.5314], ["N", 0.6667, 0.8333, 0.5314], ["N", 0.5, 0.0, 0.5314], ["N", 0.6667, 0.3333, 0.5314], ["N", 0.8333, 0.6667, 0.5314], ["N", 0.8333, 0.1667, 0.5314], ["Ga", 0.0, 0.5, 0.4895], ["Ga", 0.1667, 0.8333, 0.4895], ["Ga", 0.0, 0.0, 0.4895], ["Ga", 0.1667, 0.3333, 0.4895], ["Ga", 0.3333, 0.6667, 0.4895], ["Ga", 0.3333, 0.1667, 0.4895], ["Ga", 0.5, 0.5, 0.4895], ["Ga", 0.6667, 0.8333, 0.4895], ["Ga", 0.5, 0.0, 0.4895], ["Ga", 0.6667, 0.3333, 0.4895], ["Ga", 0.8333, 0.6667, 0.4895], ["Ga", 0.8333, 0.1667, 0.4895], ["N", 0.1667, 0.6667, 0.4758], ["N", 0.3333, 1.0, 0.4758], ["N", 0.1667, 0.1667, 0.4758], ["N", 0.3333, 0.5, 0.4758], ["N", 0.5, 0.8333, 0.4758], ["N", 0.5, 0.3333, 0.4758], ["N", 0.6667, 0.6667, 0.4758], ["N", 0.8333, 1.0, 0.4758], ["N", 0.6667, 0.1667, 0.4758], ["N", 0.8333, 0.5, 0.4758], ["N", 0.0, 0.8333, 0.4758], ["N", 1.0, 0.3333, 0.4758], ["Ga", 0.1667, 0.6667, 0.4339], ["Ga", 0.3333, 1.0, 0.4339], ["Ga", 0.1667, 0.1667, 0.4339], ["Ga", 0.3333, 0.5, 0.4339], ["Ga", 0.5, 0.8333, 0.4339], ["Ga", 0.5, 0.3333, 0.4339], ["Ga", 0.6667, 0.6667, 0.4339], ["Ga", 0.8333, 1.0, 0.4339], ["Ga", 0.6667, 0.1667, 0.4339], ["Ga", 0.8333, 0.5, 0.4339], ["Ga", 0.0, 0.8333, 0.4339], ["Ga", 1.0, 0.3333, 0.4339], ["N", 0.0, 0.5, 0.4202], ["N", 0.1667, 0.8333, 0.4202], ["N", 0.0, 0.0, 0.4202], ["N", 0.1667, 0.3333, 0.4202], ["N", 0.3333, 0.6667, 0.4202], ["N", 0.3333, 0.1667, 0.4202], ["N", 0.5, 0.5, 0.4202], ["N", 0.6667, 0.8333, 0.4202], ["N", 0.5, 0.0, 0.4202], ["N", 0.6667, 0.3333, 0.4202], ["N", 0.8333, 0.6667, 0.4202], ["N", 0.8333, 0.1667, 0.4202], ["Ga", 0.0, 0.5, 0.3783], ["Ga", 0.1667, 0.8333, 0.3783], ["Ga", 0.0, 0.0, 0.3783], ["Ga", 0.1667, 0.3333, 0.3783], ["Ga", 0.3333, 0.6667, 0.3783], ["Ga", 0.3333, 0.1667, 0.3783], ["Ga", 0.5, 0.5, 0.3783], ["Ga", 0.6667, 0.8333, 0.3783], ["Ga", 0.5, 0.0, 0.3783], ["Ga", 0.6667, 0.3333, 0.3783], ["Ga", 0.8333, 0.6667, 0.3783], ["Ga", 0.8333, 0.1667, 0.3783], ["N", 0.1667, 0.6667, 0.3646], ["N", 0.3333, 1.0, 0.3646], ["N", 0.1667, 0.1667, 0.3646], ["N", 0.3333, 0.5, 0.3646], ["N", 0.5, 0.8333, 0.3646], ["N", 0.5, 0.3333, 0.3646], ["N", 0.6667, 0.6667, 0.3646], ["N", 0.8333, 1.0, 0.3646], ["N", 0.6667, 0.1667, 0.3646], ["N", 0.8333, 0.5, 0.3646], ["N", 0.0, 0.8333, 0.3646], ["N", 1.0, 0.3333, 0.3646], ["H", 0.3333, 1.0, 0.3427], ["H", 0.1667, 0.1667, 0.3427], ["H", 0.3333, 0.5, 0.3427], ["H", 0.5, 0.8333, 0.3427], ["H", 0.6667, 0.6667, 0.3427], ["H", 0.6667, 0.1667, 0.3427], ["H", 0.8333, 0.5, 0.3427], ["H", 0.0, 0.8333, 0.3427], ["H", 1.0, 0.3333, 0.3427], ["Ga", 0.9934, 0.4924, 0.9978], ["Ga", 0.16, 0.8256, 0.001], ["Ga", 0.9953, 0.995, 0.0015], ["Ga", 0.1623, 0.3285, 0.999], ["Ga", 0.3295, 0.66, 0.0012], ["Ga", 0.3295, 0.1621, 0.0007], ["Ga", 0.4968, 0.4967, 0.9986], ["Ga", 0.6599, 0.8267, 0.0001], ["Ga", 0.4962, 0.9951, 0.0013], ["Ga", 0.6633, 0.3275, 0.9997], ["Ga", 0.8283, 0.6606, 0.999], ["Ga", 0.831, 0.1606, 0.0002], ["N", 0.1604, 0.6588, 0.0132], ["N", 0.3278, 0.9947, 0.0141], ["N", 0.1633, 0.1627, 0.0138], ["N", 0.3293, 0.4934, 0.0135], ["N", 0.4959, 0.829, 0.0143], ["N", 0.4973, 0.3301, 0.0129], ["N", 0.6621, 0.6608, 0.0136], ["N", 0.8278, 0.9933, 0.0139], ["N", 0.6643, 0.1613, 0.0139], ["N", 0.829, 0.4947, 0.0131], ["N", 0.9956, 0.8281, 0.014], ["N", 0.9977, 0.3297, 0.0133], ["Ga", 0.1653, 0.665, 0.0553], ["Ga", 0.3325, 0.9995, 0.0558], ["Ga", 0.1664, 0.1667, 0.0555], ["Ga", 0.3329, 0.4987, 0.0553], ["Ga", 0.4999, 0.833, 0.0558], ["Ga", 0.5001, 0.3337, 0.0551], ["Ga", 0.6662, 0.6656, 0.0551], ["Ga", 0.8323, 0.9992, 0.0556], ["Ga", 0.6667, 0.1663, 0.0555], ["Ga", 0.8332, 0.4996, 0.0549], ["Ga", 0.9991, 0.8324, 0.0556], ["Ga", 0.0003, 0.3336, 0.055], ["N", 0.0, 0.5, 0.0693], ["N", 0.1667, 0.8333, 0.0693], ["N", 0.0, 0.0, 0.0693], ["N", 0.1667, 0.3333, 0.0693], ["N", 0.3333, 0.6667, 0.0693], ["N", 0.3333, 0.1667, 0.0693], ["N", 0.5, 0.5, 0.0693], ["N", 0.6667, 0.8333, 0.0693], ["N", 0.5, 0.0, 0.0693], ["N", 0.6667, 0.3333, 0.0693], ["N", 0.8333, 0.6667, 0.0693], ["N", 0.8333, 0.1667, 0.0693], ["Ga", 0.0, 0.5, 0.1112], ["Ga", 0.1667, 0.8333, 0.1112], ["Ga", 0.0, 0.0, 0.1112], ["Ga", 0.1667, 0.3333, 0.1112], ["Ga", 0.3333, 0.6667, 0.1112], ["Ga", 0.3333, 0.1667, 0.1112], ["Ga", 0.5, 0.5, 0.1112], ["Ga", 0.6667, 0.8333, 0.1112], ["Ga", 0.5, 0.0, 0.1112], ["Ga", 0.6667, 0.3333, 0.1112], ["Ga", 0.8333, 0.6667, 0.1112], ["Ga", 0.8333, 0.1667, 0.1112], ["N", 0.1667, 0.6667, 0.1249], ["N", 0.3333, 1.0, 0.1249], ["N", 0.1667, 0.1667, 0.1249], ["N", 0.3333, 0.5, 0.1249], ["N", 0.5, 0.8333, 0.1249], ["N", 0.5, 0.3333, 0.1249], ["N", 0.6667, 0.6667, 0.1249], ["N", 0.8333, 1.0, 0.1249], ["N", 0.6667, 0.1667, 0.1249], ["N", 0.8333, 0.5, 0.1249], ["N", 0.0, 0.8333, 0.1249], ["N", 1.0, 0.3333, 0.1249], ["Ga", 0.1667, 0.6667, 0.1668], ["Ga", 0.3333, 1.0, 0.1668], ["Ga", 0.1667, 0.1667, 0.1668], ["Ga", 0.3333, 0.5, 0.1668], ["Ga", 0.5, 0.8333, 0.1668], ["Ga", 0.5, 0.3333, 0.1668], ["Ga", 0.6667, 0.6667, 0.1668], ["Ga", 0.8333, 1.0, 0.1668], ["Ga", 0.6667, 0.1667, 0.1668], ["Ga", 0.8333, 0.5, 0.1668], ["Ga", 0.0, 0.8333, 0.1668], ["Ga", 1.0, 0.3333, 0.1668], ["N", 0.0, 0.5, 0.1805], ["N", 0.1667, 0.8333, 0.1805], ["N", 0.0, 0.0, 0.1805], ["N", 0.1667, 0.3333, 0.1805], ["N", 0.3333, 0.6667, 0.1805], ["N", 0.3333, 0.1667, 0.1805], ["N", 0.5, 0.5, 0.1805], ["N", 0.6667, 0.8333, 0.1805], ["N", 0.5, 0.0, 0.1805], ["N", 0.6667, 0.3333, 0.1805], ["N", 0.8333, 0.6667, 0.1805], ["N", 0.8333, 0.1667, 0.1805], ["Ga", 0.0, 0.5, 0.2224], ["Ga", 0.1667, 0.8333, 0.2224], ["Ga", 0.0, 0.0, 0.2224], ["Ga", 0.1667, 0.3333, 0.2224], ["Ga", 0.3333, 0.6667, 0.2224], ["Ga", 0.3333, 0.1667, 0.2224], ["Ga", 0.5, 0.5, 0.2224], ["Ga", 0.6667, 0.8333, 0.2224], ["Ga", 0.5, 0.0, 0.2224], ["Ga", 0.6667, 0.3333, 0.2224], ["Ga", 0.8333, 0.6667, 0.2224], ["Ga", 0.8333, 0.1667, 0.2224], ["N", 0.1667, 0.6667, 0.2361], ["N", 0.3333, 1.0, 0.2361], ["N", 0.1667, 0.1667, 0.2361], ["N", 0.3333, 0.5, 0.2361], ["N", 0.5, 0.8333, 0.2361], ["N", 0.5, 0.3333, 0.2361], ["N", 0.6667, 0.6667, 0.2361], ["N", 0.8333, 1.0, 0.2361], ["N", 0.6667, 0.1667, 0.2361], ["N", 0.8333, 0.5, 0.2361], ["N", 0.0, 0.8333, 0.2361], ["N", 1.0, 0.3333, 0.2361], ["H", 0.3333, 1.0, 0.2579], ["H", 0.1667, 0.1667, 0.2579], ["H", 0.3333, 0.5, 0.2579], ["H", 0.5, 0.8333, 0.2579], ["H", 0.6667, 0.6667, 0.2579], ["H", 0.6667, 0.1667, 0.2579], ["H", 0.8333, 0.5, 0.2579], ["H", 0.0, 0.8333, 0.2579], ["H", 1.0, 0.3333, 0.2579], ["O", 0.6096, 0.643, 0.7526], ["O", 0.9903, 0.9901, 0.9613], ["O", 0.3391, 0.4074, 0.7618], ["O", 0.5113, 0.302, 0.7324], ["Sc", 0.2802, 0.1125, 0.8836], ["O", 0.176, 0.239, 0.8086], ["Sc", 0.1214, 0.1891, 0.6721], ["Sc", 0.4456, 0.4452, 0.7244], ["O", 0.0992, 0.5891, 0.816], ["O", 0.9329, 0.256, 0.907], ["O", 0.4401, 0.1124, 0.8597], ["O", 0.3172, 0.6529, 0.6404], ["O", 0.9836, 0.3534, 0.7839], ["O", 0.3419, 0.6654, 0.7692], ["Sc", 0.6302, 0.2779, 0.8773], ["O", 0.0279, 0.3353, 0.8426], ["Sc", 0.0408, 0.8597, 0.6601], ["Sc", 0.6272, 0.7863, 0.7238], ["O", 0.8666, 0.715, 0.64], ["O", 0.0386, 0.0301, 0.64], ["O", 0.3265, 0.1572, 0.9603], ["O", 0.8996, 0.7085, 0.8537], ["O", 0.3091, 0.9821, 0.9121], ["Sc", 0.4956, 0.9855, 0.7602], ["Sc", 0.4909, 0.1501, 0.9381], ["O", 0.9611, 0.1421, 0.6992], ["O", 0.6663, 0.688, 0.9099], ["Sc", 0.7704, 0.0651, 0.8846], ["Ca", 0.3123, 0.0982, 0.7148], ["Sc", 0.9346, 0.6225, 0.7208], ["O", 0.0842, 0.66, 0.7512], ["O", 0.3008, 0.3283, 0.6944], ["O", 0.9919, 0.9349, 0.7934], ["Sc", 0.4797, 0.5765, 0.7871], ["O", 0.1873, 0.3447, 0.6424], ["O", 0.6478, 0.807, 0.9607], ["Sc", 0.7794, 0.0433, 0.6722], ["O", 0.847, 0.9781, 0.8526], ["O", 0.8144, 0.4594, 0.6939], ["Sc", 0.3853, 0.0117, 0.8214], ["Sc", 0.8476, 0.2603, 0.8185], ["O", 0.8455, 0.1617, 0.961], ["O", 0.1159, 0.0086, 0.857], ["O", 0.7669, 0.3884, 0.8094], ["O", 0.4694, 0.9857, 0.9619], ["O", 0.3087, 0.8211, 0.8509], ["O", 0.6517, 0.2932, 0.9605], ["O", 0.0654, 0.7333, 0.6896], ["Sc", 0.9501, 0.3942, 0.8778], ["O", 0.5565, 0.4491, 0.798], ["O", 0.3828, 0.4911, 0.9047], ["O", 0.2395, 0.6037, 0.6958], ["O", 0.6773, 0.8832, 0.6415], ["Sc", 0.9584, 0.9719, 0.7197], ["O", 0.3389, 0.669, 0.9618], ["Ca", 0.9568, 0.6265, 0.9275], ["O", 0.9931, 0.8376, 0.9136], ["Sc", 0.81, 0.7834, 0.7748], ["Sc", 0.0102, 0.0617, 0.8229], ["O", 0.624, 0.4481, 0.8605], ["O", 0.6583, 0.317, 0.639], ["Sc", 0.1174, 0.8738, 0.7669], ["Sc", 0.6906, 0.3008, 0.719], ["O", 0.1683, 0.0758, 0.7504], ["O", 0.8323, 0.6708, 0.9602], ["O", 0.4978, 0.9262, 0.8029], ["Sc", 0.2921, 0.2238, 0.778], ["O", 0.1704, 0.149, 0.9141], ["Sc", 0.4875, 0.663, 0.9358], ["O", 0.7989, 0.9346, 0.7491], ["O", 0.5111, 0.6105, 0.6977], ["O", 0.4734, 0.4917, 0.9589], ["O", 0.8031, 0.4146, 0.9029], ["O", 0.1594, 0.3061, 0.9594], ["O", 0.799, 0.4505, 0.7502], ["O", 0.6667, 0.7327, 0.81], ["O", 0.9972, 0.5018, 0.6409], ["O", 0.2077, 0.8612, 0.8046], ["O", 0.937, 0.7917, 0.7395], ["Sc", 0.9488, 0.5272, 0.7822], ["O", 0.9646, 0.4724, 0.9587], ["Sc", 0.4448, 0.9405, 0.883], ["Sc", 0.8181, 0.3043, 0.9389], ["O", 0.4304, 0.1496, 0.7893], ["Sc", 0.9258, 0.8756, 0.8767], ["Ca", 0.6775, 0.6923, 0.6614], ["O", 0.4681, 0.2839, 0.9073], ["Sc", 0.3215, 0.3265, 0.9368], ["O", 0.6632, 0.1725, 0.7556], ["Ca", 0.8649, 0.1606, 0.7547], ["Sc", 0.5652, 0.4968, 0.896], ["Sc", 0.8108, 0.8164, 0.9391], ["Sc", 0.6717, 0.9092, 0.8249], ["O", 0.768, 0.2323, 0.8586], ["O", 0.4907, 0.5217, 0.6402], ["O", 0.1549, 0.8171, 0.9605], ["Sc", 0.1591, 0.6585, 0.6624], ["O", 0.7178, 0.1741, 0.6912], ["O", 0.304, 0.9203, 0.7434], ["Sc", 0.0883, 0.7228, 0.8447], ["O", 0.8516, 0.1873, 0.6411], ["Sc", 0.3238, 0.8193, 0.9427], ["Sc", 0.1543, 0.4126, 0.8093], ["Sc", 0.3054, 0.727, 0.8058], ["Ca", 0.3035, 0.6114, 0.8727], ["Sc", 0.8166, 0.342, 0.6603], ["O", 0.0869, 0.598, 0.879], ["O", 0.1864, 0.8384, 0.639], ["Sc", 0.2801, 0.7163, 0.732], ["O", 0.8781, 0.6572, 0.7938], ["O", 0.1174, 0.0152, 0.6908], ["Sc", 0.343, 0.5129, 0.667], ["O", 0.346, 0.5775, 0.823], ["O", 0.4076, 0.7743, 0.9087], ["O", 0.8553, 0.9817, 0.9099], ["O", 0.5017, 0.8633, 0.7294], ["O", 0.5957, 0.93, 0.8624], ["Sc", 0.9916, 0.1528, 0.9357], ["Sc", 0.6205, 0.331, 0.7776], ["Sc", 0.145, 0.976, 0.9396], ["O", 0.7854, 0.8677, 0.6938], ["O", 0.6119, 0.1176, 0.9067], ["O", 0.8202, 0.0786, 0.8041], ["Sc", 0.731, 0.5665, 0.8251]]}, "definitions": "The barrier for holes is the channel's valence edge less the insulator's, and that for electrons is the insulator's conduction edge less the channel's. By our own rule, the glass's valence edge passes over one filled level for every 20 anions, which in oxides usually puts it 0.2 to 0.7 eV under the highest, and with nitrogen can put it further. Its conduction edge passes over up to as many empty levels that are spread over fewer than ten atoms.", "run_times": ["r²SCAN and HSE06 on the channel's crystal (4 atoms): 11 s on 16 vCPUs (Intel Xeon).", "melt, quench and vibrations of the glass with PET-MAD, 6 runs (108 atoms): 1,963 to 2,852 s each on 4 vCPUs (AMD EPYC).", "r²SCAN relaxation of the glass in the DFT code, 6 runs (108 atoms): 158 to 622 s each on 16 vCPUs (AMD EPYC, Intel Xeon).", "levels of the glass in the DFT code, once with HSE06 and twice with dielectric-dependent PBE0, 6 runs (108 atoms): 505 to 975 s each on 16 vCPUs (AMD EPYC, Intel Xeon).", "melt and quench of the insulator on the channel with PET-MAD, 10 runs (292 atoms): 872 to 2,027 s each on 16 vCPUs (AMD EPYC, Intel Xeon).", "r²SCAN relaxation of the stack in the DFT code, 10 runs (382 atoms): 420 to 1,007 s each on 16 vCPUs (Intel Xeon)."]}